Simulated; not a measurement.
{"formula": "Cr2O2BrF", "space_group": "Pmm2", "property": "refractive index and optical absorption", "method": {"name": "r²SCAN+U+rVV10 by independent particles, moved to HSE06's gap, without excitons, local fields, phonons or spin–orbit coupling", "program": "dft", "known_error": "We have no test on magnets, and in our tests on 54 other crystals with direct gaps over 1.2 eV, it missed the refractive index measured below the gap by 3% on average."}, "notes": ["In a magnet one shift for all transitions is crude, and those within an ion's own shell, which colour many such crystals, are missing. Local fields would lower the index and the absorption most for light polarised perpendicular to its layers. In our tests on four layered semiconductors, that index less the one within the layers was 0.2 to 0.6 too high, so a large birefringence may be half the real one, and a small one many times too small or of the wrong sign.", "The onsets share the error of HSE06's gap. In our tests on 44 magnetic insulators of 3d metals, HSE06 missed the measured gap, mostly an edge of absorption, by 0.7 eV on average, and was usually too wide.", "Coordinates of k are in the reciprocal axes of the conventional cell.", "The remaining notes are on the crystal's structure and ground state.", "In our tests on oxides, the gap in r²SCAN with a U missed measured ones by 0.5 eV on average, and was about as often too wide as too narrow.", "r²SCAN+U+rVV10 can choose the wrong magnetic order, or give one to a crystal that really has none."], "caution": "The crystal's structure or ground state is in some doubt; see the notes after the results.", "values": {"refractive_index_at_long_wavelengths": 2.07, "electronic_permittivity": 4.29, "refractive_index_at_589_nm": 2.15, "refractive_index_at_589_nm_by_polarisation": {"along a": 2.22, "along b": 2.12, "along c": 2.1}, "birefringence_at_long_wavelengths": 0.112, "birefringence_at_589_nm": 0.128, "abbe_number": 18, "onset_of_direct_absorption_at_1_per_μm_eV": 3.35, "onset_above_band_gap_eV": 0.1, "onset_of_direct_absorption_at_10_per_μm_eV": 4.16, "direct_absorption_at_589_nm_per_μm": 0, "efficiency_of_an_ideal_solar_cell_0.5_μm_thick_by_direct_absorption_percent": 1.9}, "structure": {"cell": {"a": 3.129, "b": 3.87, "c": 6.993}, "sites": [["Cr", "1a", 0, 0, 0], ["Cr", "1d", 0.5, 0.5, 0.2413], ["O", "1b", 0, 0.5, 0.0573], ["O", "1c", 0.5, 0, 0.1827], ["Br", "1b", 0, 0.5, 0.5095], ["F", "1c", 0.5, 0, 0.8287]], "relaxed_in": "r²SCAN+U+rVV10 (U = 1 eV on Cr)", "starting_structure": "a calculated one from the Open Quantum Materials Database"}, "ground_state": {"method": "r²SCAN+U+rVV10", "program": "dft", "energy_above_hull_meV_per_atom": 83, "magnetic_order": "ferromagnetic", "kind_of_order_is_decided_in_this_method": false}, "notes_on_the_results": {"notes": ["Every transition is moved up by 1.32 eV, which makes the least direct gap 3.33 eV, as in HSE06. The band gap in HSE06 is 3.25 eV, and without phonons nothing is absorbed between the two.", "The transition across r²SCAN+U+rVV10's least direct gap, at the zone-boundary point k = (0, 0, 0.5), is weak: its Kane energy 2|p|²/m is 0.39 eV, as a mean over polarisations (0.00 along a, 1.2 along b and 0.00 along c). The first transition at that point whose mean Kane energy is 1 eV or more lies 1.45 eV higher.", "Some polarisation reaches 1 per μm at 3.33 eV, and at 4.04 eV all of them do, a spread of 0.71 eV. By axis, it is first reached at 3.97 eV along a, 3.33 eV along b and 4.04 eV along c.", "Up to 10 eV, the mean ε₂, smoothed by 0.1 eV, has peaks of 4.4 at 4.7 eV, 5.1 at 7.2 eV and 4.0 at 8.5 eV.", "The remaining notes are on the crystal's structure and ground state.", "The magnetic order is undecided, since the lowest states are too close to rank with confidence.", "The gap depends on the order: in r²SCAN+U+rVV10 and on the same k-points, another state, with opposed spins and no net moment, has a gap that is 0.06 eV wider."]}, "run_times": {"this_property": ["HSE06 single point with band energies (6 atoms, 108 k-points, bands at 9 k-points, spin-polarised): 25 s on 16 vCPUs (Intel Xeon).", "r²SCAN+U+rVV10 single point with independent-particle optics (6 atoms, 480 k-points, 240-point k-mesh for the optics, 59 bands, k·p interpolation between the k-points, spin-polarised): 2.2 min on 4 vCPUs (Intel Xeon).", "r²SCAN+U+rVV10 single point with independent-particle optics (6 atoms, 480 k-points, 1 k-point for the optics, 20 empty bands, spin-polarised): 2.5 min on 4 vCPUs (Intel Xeon).", "Together these used 25 vCPU-minutes."]}}